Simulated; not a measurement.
{"formula": "ReGaSi", "space_group": "P4/nmm", "property": "refractive index and optical absorption", "method": {"name": "r²SCAN by independent particles, moved to HSE06's gap, without excitons, local fields, phonons or spin–orbit coupling", "program": "dft", "known_error": "In our tests on 54 crystals with direct gaps over 1.2 eV, it missed the refractive index measured below the gap by 3% on average, while Abbe numbers were about a quarter too high, and absorption near the edge was often only half the measured."}, "notes": ["If p, d or f levels of Re form a band edge, spin–orbit coupling mixes them, which can shrink the spread between polarisations.", "The remaining notes are on the crystal's structure and ground state.", "In an intermetallic compound, boride, carbide or silicide of a transition metal, the gap in r²SCAN can be too wide as well as too narrow."], "caution": "Some of these results are doubtful; see the notes after them.", "structure": {"origin_choice": 2, "cell": {"a": 3.189, "c": 8.026}, "sites": [["Re", "2c", 0.25, 0.25, 0.2299], ["Ga", "2c", 0.25, 0.25, 0.5858], ["Si", "2c", 0.25, 0.25, 0.9151]], "relaxed_in": "r²SCAN", "starting_structure": "a calculated one from the Materials Cloud three-dimensional crystals database, as copied in the data set Massive Atomic Diversity"}, "values": {"refractive_index_at_long_wavelengths": 4.26, "electronic_permittivity": 18.2, "refractive_index_at_589_nm": 4.97, "refractive_index_at_589_nm_by_polarisation": {"across c": 4.44, "along c": 5.9}, "birefringence_at_long_wavelengths": 0.298, "birefringence_at_589_nm": 1.454, "abbe_number": null, "onset_of_direct_absorption_at_1_per_μm_eV": 1.32, "onset_above_band_gap_eV": 0.62, "onset_of_direct_absorption_at_10_per_μm_eV": 2.16, "direct_absorption_at_589_nm_per_μm": 7.6, "efficiency_of_an_ideal_solar_cell_0.5_μm_thick_by_direct_absorption_percent": 13.3}, "ground_state": {"method": "r²SCAN", "program": "dft", "energy_above_hull_meV_per_atom": 0, "magnetic_order": "none"}, "notes_on_the_results": {"notes": ["Every transition is moved up by 0.35 eV, which makes the least direct gap 1.29 eV, as in HSE06. The band gap in HSE06 is 0.71 eV, and without phonons nothing is absorbed between the two.", "The transition across r²SCAN's least direct gap, at Γ, is allowed: its Kane energy 2|p|²/m is 4.42 eV, as a mean over polarisations (6.6 across c and 0.00 along c). That is summed over the 2 transitions within about 0.03 eV of the lowest.", "Some polarisation reaches 1 per μm at 1.30 eV, and at 1.76 eV all of them do, a spread of 0.46 eV. By axis, it is first reached at 1.30 eV across c and 1.76 eV along c.", "Up to 8 eV, the mean ε₂, smoothed, has peaks of 25 at 4.6 eV, 23 at 5.4 eV and 23 at 6.2 eV.", "Light of 589 nm lies above the direct gap, so the index there is the real part of a complex one, which we haven't tested and which can change fast with the wavelength. The mean index rises by 0.5027 from 656 to 486 nm, for an Abbe number of 7.9, which doesn't count, since the crystal absorbs at or near those wavelengths.", "Sunlight (AM1.5G) offers 60.4 mA/cm² above the band gap of 0.71 eV, of which a film 500 nm thick on a mirror, with no reflection at its front, absorbs 34.7 by direct transitions. With only the radiative loss of a perfect absorber with that gap, a film's efficiency would be 13.3%. With so indirect a gap a real film also absorbs with a phonon's help, as silicon does, and could be far more efficient.", "Spin–orbit coupling, which is left out, narrows the least direct gap by 0.41 eV, and may move the onsets by as much. The absorption at 589 nm could then be much stronger. A solar cell's efficiency could be far from this one.", "The onsets share the error of HSE06's gap. In our tests on 27 semiconductors to which it gave under 1 eV, HSE06 missed the measured gap by 0.2 eV on average."]}, "run_times": {"this_property": ["HSE06 single point with band energies (6 atoms, 216 k-points, bands at 5 k-points): 11 s on 16 vCPUs (AMD EPYC).", "r²SCAN single point with independent-particle optics, 2 runs (6 atoms, 384 k-points): 7 s (1 k-point for the optics, 19 empty bands) and 2.0 min (29 empty bands) on 4 vCPUs (AMD EPYC).", "Together these used 11 vCPU-minutes."]}}